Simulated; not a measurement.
{"formula": "Sc3HfCu2", "space_group": "P4/mmm", "property": "magnetic ground state among collinear orders", "method": {"name": "r²SCAN", "program": "dft", "known_error": "On metals with no moment on V to Ni or in an f shell in our tests, it told rightly whether a magnet has a net moment or is an antiferromagnet in 4 of 7, gave moments to 7 of 18 that have no magnetic order, and made weak magnets' moments several times too large. Its competing phases and elements may have used any of our builds. Put on one zero, their energies agreed within 0.13 meV per atom in nine of ten, but about one magnetic run in fifty ended in another state."}, "notes": ["The moments are spins alone, and a site's is that within a sphere whose radius is about 0.4 of its atom's shortest bond.", "The values leave out spin–orbit coupling."], "caution": "Some of these results are doubtful; see the notes after them.", "values": {"magnetic_order": "antiferromagnetic", "kind_of_order_is_decided_in_this_method": false, "net_moment_μB_per_formula_unit": 0.0, "site_moments_μB": {"Hf": [0.16, -0.16]}, "list_of_orders": [{"order": "the ground state's order (spins opposed in all of the Hf–Hf pairs at 3.21 Å)", "energy_meV_per_magnetic_atom": -1.8}, {"order": "no moments", "energy_meV_per_magnetic_atom": 0}]}, "structure": {"cell": {"a": 3.213, "c": 11.052}, "sites": [["Sc", "1a", 0, 0, 0], ["Sc", "2g", 0, 0, 0.2966], ["Hf", "1d", 0.5, 0.5, 0.5], ["Cu", "2h", 0.5, 0.5, 0.1465]], "relaxed_in": "r²SCAN", "starting_structure": "a calculated one from the Alexandria database"}, "ground_state": {"method": "r²SCAN", "program": "dft", "energy_above_hull_meV_per_atom": 46}, "notes_on_the_results": {"notes": ["By their coarse meshes of k-points, the list's energies can be several meV off.", "The magnetic order is undecided, since the lowest states are too close to rank with confidence. The values are for one of them. Spins are opposed in all of the Hf–Hf pairs at 3.21 Å and in none at 4.54 Å. The spins form alternating (110) layers, 2.3 Å apart. DFT often gives a metal weak moments that the real one lacks, so this one's may not be real.", "This is the lowest state found from nine collinear starts. The list's distances and energies, per Hf, are from rougher runs with fewer k-points, on the structure relaxed from parallel spins. With the full k-points, and relaxed only where that promised a gain, this state lies 1.5 meV per Hf below the state without moments. Relaxing this order promised next to no gain, so its structure is the one to which the parallel start relaxed."]}}